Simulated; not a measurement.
{"formula": "MoIr2Zn", "space_group": "P4/mmm", "property": "plasma frequency and Fermi velocity", "method": {"name": "r²SCAN", "program": "The DFT code and BoltzTraP2 26.3.1", "known_error": "In our tests on 28 metals, its plasma frequencies missed the measured ones by 13% in the median and were mostly too high, most of all in the magnets Fe and FeSn, at 1.7 and 2.6 times the measured."}, "notes": ["BoltzTraP2 interpolated the bands from 315 irreducible k-points. The sums over the Fermi surface are at 300 K, without spin–orbit coupling. The plasma frequency is Drude's, unscreened. All electrons are taken to have one mean free path λ, which isn't calculated. Correlations that make electrons heavier are left out."], "values": {"plasma_frequency_eV": 6.82, "rms_fermi_velocity_1e5_m_per_s": 7.22, "resistivity_times_mean_free_path_1e-16_ohm_m2": 8.09, "lowest_plasma_frequency_eV": 6.23, "highest_plasma_frequency_eV": 7.09, "resistivity_times_mean_free_path_along_best_axis_1e-16_ohm_m2": 7.49, "resistivity_times_mean_free_path_along_worst_axis_1e-16_ohm_m2": 9.64}, "structure": {"cell": {"a": 2.816, "c": 7.167}, "sites": [["Mo", "1a", 0, 0, 0], ["Ir", "2h", 0.5, 0.5, 0.254], ["Zn", "1b", 0, 0, 0.5]], "relaxed_in": "r²SCAN", "starting_structure": "a calculated one from the Alexandria database"}, "ground_state": {"method": "r²SCAN", "program": "dft", "energy_above_hull_meV_per_atom": 6, "magnetic_order": "none"}, "notes_on_the_results": {"notes": ["The plasma frequency is 7.09 eV in the ab plane and 6.23 along c, with a root mean square of 6.82. On their own k-mesh, these sums have 0.49 states per eV and atom at the Fermi level.", "The resistivity times λ is 7.49 × 10⁻¹⁶ Ω m² in the ab plane and 9.64 along c, with a harmonic mean of 8.09."]}, "run_times": {"this_property": ["r²SCAN single point with band energies, 3 runs (4 atoms, 768 k-points): from 8 s (bands at 135 k-points) to 13 s (bands at 320 k-points) on 4 vCPUs (AMD EPYC), summing to 31 s.", "BoltzTraP2, band interpolation and Boltzmann transport, 2 runs (4 atoms, 6 bands): 13 s (135 irreducible k-points) and 13 s (315 irreducible k-points) on 4 vCPUs (Intel Xeon).", "Together these used 3.8 vCPU-minutes."]}}